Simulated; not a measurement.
{"material": "CuZn(110) on MgSiN₂(010) (β-NaFeO₂ structure)", "family": "metal films on covalent crystals", "design": {"metal": "CuZn(110)", "substrate": "MgSiN2(010)"}, "interface": "CuZn(110) on MgSiN₂(010) (β-NaFeO₂ structure)", "metal_structure": "caesium chloride", "model": "A clean film on a clean face, at 0 K. It is strained to a common cell with at least six of its atoms to a layer, and never to a smaller one or a multiple of that, even where the two lattices match, so it usually meets the face at many different sites. The work of adhesion is the work to part them, or twice the metal's surface energy if that is less. The contact angle follows from it by the Young–Dupré equation.", "method": "r²SCAN+rVV10 with PAW at 450 eV, in the DFT code. The learned potential PET-MAD searched for the face's reconstruction and the film's placing, and DFT relaxed the lowest that it found, with the ceramic's lower half held and the film's outer layers rigid. There is no dipole correction. Each material's crystal and surface energy, and an insulator's band edges, were calculated once beforehand, and aren't among this design's timed runs.", "check_against_measurements": {"summary": "This method failed its check. The work of adhesion was compared with published wetting, mostly read at second hand. Nearly all is of liquid drops, whose works were divided by 0.78, the median ratio of the liquids' measured tensions to the calculated surface energies. On 27 pairs, changes were 0.65 J/m² off, where 0.45 was allowed and predicting none gives 0.61, and the values were 0.7 J/m² too high on average, perhaps because the measured faces were oxidised. Changes of metal on one crystal were 0.44 off, against 0.70, and changes of crystal 0.92, against 0.36. The angle was not scored, and the height and the barrier are unchecked. Only six of the listed crystals were compared, and no film of Sb, Bi or a compound.", "properties": {}}, "known_limit": "The work to part is the strained film's, while the metal's surface energy is the unstrained one. The contact angle, the cap on the work of adhesion and any interface energy therefore mix the two, and may be biased where the strain changes the film's area by over 5%, as it does in this cell. The size of that bias wasn't calculated.", "warnings": ["The film is perfectly ordered, and none of its elements is let gather at a face. Its contact angle is only formal."], "caution": "Some of these results are doubtful; see the notes after them.", "work_of_adhesion_J_per_m2": 1.49, "work_to_part_J_per_m2": 1.49, "work_to_part_before_sides_relax_J_per_m2": 2.36, "work_to_part_by_PET_MAD_J_per_m2": 1.15, "given_back_as_sides_relax_J_per_m2": {"film": 0.35, "ceramic": 0.52}, "contact_angle_degrees": 94, "metal_surface_energy_J_per_m2": 1.61, "ceramic_surface_energy_mean_of_both_faces_J_per_m2": 2.35, "first_layer_above_highest_ceramic_atom_angstrom": 1.88, "first_layer_to_nearest_ceramic_atom": {"Cu–N": {"least_angstrom": 2.16, "mean_angstrom": 2.82, "film_atoms": 6, "film_atoms_near_the_least": 2, "near_means_within_angstrom": 0.35}, "Cu–Si": {"least_angstrom": 2.34, "mean_angstrom": 2.91, "film_atoms": 6, "film_atoms_near_the_least": 3, "near_means_within_angstrom": 0.35}, "Cu–Mg": {"least_angstrom": 2.58, "mean_angstrom": 3.18, "film_atoms": 6, "film_atoms_near_the_least": 2, "near_means_within_angstrom": 0.35}, "Zn–N": {"least_angstrom": 1.96, "mean_angstrom": 2.27, "film_atoms": 6, "film_atoms_near_the_least": 5, "near_means_within_angstrom": 0.35}, "Zn–Si": {"least_angstrom": 2.77, "mean_angstrom": 3.06, "film_atoms": 6, "film_atoms_near_the_least": 4, "near_means_within_angstrom": 0.35}, "Zn–Mg": {"least_angstrom": 2.62, "mean_angstrom": 2.94, "film_atoms": 6, "film_atoms_near_the_least": 4, "near_means_within_angstrom": 0.35}}, "in_the_top_angstrom_of_a_cell_of_the_bare_face": "2 N, 1 Mg and 1 Si", "area_angstrom2": 78.6, "film_principal_strains": [0.049, 0.0456], "angle_as_laid_between_film_shortest_in_plane_bond_and_face_shortest_repeat_degrees": 19.4, "k_mesh": [5, 2, 1], "electron_barrier_with_HSE06_edges_eV": 2.97, "ceramic_HSE06_gap_on_its_mesh_eV": 5.58, "barrier_range_over_the_middle_atoms_eV": 0.26, "barrier_definition": "The bulk's HSE06 conduction edge, lined up on the electrostatic potential at the slab's middle atoms, less the slab's r²SCAN+rVV10 Fermi level. The range is the span of those atoms' line-ups. That span is between single sites of a thin, relaxed slab, and isn't the mean's error. In 173 test designs the innermost atoms alone moved the mean by at most about 0.25 eV.", "bulk_HSE06_and_r2SCAN_edges_seconds_on_16_CPUs": 57, "crystals": ["MgSiN₂ is indexed in Pna21, with a = 5.263 Å, b = 6.444 Å, c = 4.979 Å, as DFT relaxed it. It started from the Materials Project's entry mp-3677, which PET-MAD relaxed first.", "CuZn is indexed in Pm-3m, with a = 2.906 Å, as DFT relaxed it. It started from the Crystallography Open Database's entry 9008814, which PET-MAD relaxed first."], "structure_relaxed_by_PET_MAD": {"cell_angstrom": [[0.0, 5.263, 0.0], [-14.936, 0.0, 0.0], [0.0, 0.0, 30.685]], "elements": ["N", "N", "N", "Si", "Si", "Si", "Mg", "Mg", "Mg", "N", "N", "N", "N", "N", "N", "Mg", "Mg", "Mg", "Si", "Si", "Si", "N", "N", "N", "N", "N", "N", "Si", "Si", "Si", "Mg", "Mg", "Mg", "N", "N", "N", "N", "N", "N", "Mg", "Mg", "Mg", "Si", "Si", "Si", "N", "N", "N", "N", "N", "N", "Si", "Si", "Si", "Mg", "Mg", "Mg", "N", "N", "N", "N", "N", "N", "Mg", "Mg", "Mg", "Si", "Si", "Si", "N", "N", "N", "N", "N", "N", "Si", "Si", "Si", "Mg", "Mg", "Mg", "N", "N", "N", "N", "N", "N", "Mg", "Mg", "Mg", "Si", "Si", "Si", "N", "N", "N", "Zn", "Zn", "Zn", "Zn", "Zn", "Zn", "Cu", "Cu", "Cu", "Cu", "Cu", "Cu", "Zn", "Zn", "Zn", "Zn", "Zn", "Zn", "Cu", "Cu", "Cu", "Cu", "Cu", "Cu", "Zn", "Zn", "Zn", "Zn", "Zn", "Zn", "Cu", "Cu", "Cu", "Cu", "Cu", "Cu", "Zn", "Zn", "Zn", "Zn", "Zn", "Zn", "Cu", "Cu", "Cu", "Cu", "Cu", "Cu"], "positions_angstrom": [[-7.94, 3.154, 5.5], [-2.961, 3.154, 5.5], [-12.918, 3.154, 5.5], [-7.386, 4.611, 5.992], [-2.408, 4.611, 5.992], [-12.365, 4.611, 5.992], [-4.986, 3.083, 5.652], [-0.007, 3.083, 5.652], [-9.965, 3.083, 5.652], [-5.761, 4.98, 5.897], [-0.783, 4.98, 5.897], [-10.74, 4.98, 5.897], [-8.246, 0.272, 7.119], [-3.268, 0.272, 7.119], [-13.225, 0.272, 7.119], [-7.518, 2.146, 7.232], [-2.54, 2.146, 7.232], [-12.497, 2.146, 7.232], [-9.979, 0.374, 7.292], [-5.001, 0.374, 7.292], [-0.022, 0.374, 7.292], [-5.424, 2.058, 7.475], [-0.446, 2.058, 7.475], [-10.403, 2.058, 7.475], [-5.425, 4.689, 8.716], [-0.446, 4.689, 8.716], [-10.403, 4.689, 8.716], [-9.954, 2.996, 8.892], [-4.976, 2.996, 8.892], [-14.933, 2.996, 8.892], [-7.534, 4.809, 8.953], [-2.556, 4.809, 8.953], [-12.513, 4.809, 8.953], [-8.224, 2.875, 9.087], [-3.245, 2.875, 9.087], [-13.203, 2.875, 9.087], [-5.738, 2.374, 10.322], [-0.759, 2.374, 10.322], [-10.716, 2.374, 10.322], [-5.038, 0.445, 10.502], [-0.06, 0.445, 10.502], [-10.017, 0.445, 10.502], [-7.467, 2.261, 10.52], [-2.489, 2.261, 10.52], [-12.446, 2.261, 10.52], [-7.914, 0.573, 10.713], [-2.935, 0.573, 10.713], [-12.893, 0.573, 10.713], [-7.911, 3.201, 11.938], [-2.933, 3.208, 11.934], [-12.887, 3.208, 11.935], [-7.469, 4.891, 12.132], [-2.492, 4.897, 12.126], [-12.443, 4.897, 12.127], [-5.044, 3.073, 12.144], [-0.064, 3.083, 12.141], [-10.021, 3.066, 12.146], [-5.743, 5.009, 12.325], [-0.764, 5.021, 12.32], [-10.714, 5.004, 12.331], [-8.221, 0.233, 13.576], [-3.26, 0.254, 13.552], [-13.204, 0.265, 13.548], [-7.539, 2.18, 13.735], [-2.562, 2.188, 13.727], [-12.503, 2.192, 13.729], [-9.949, 0.348, 13.761], [-4.987, 0.363, 13.752], [-14.929, 0.387, 13.735], [-5.426, 2.056, 13.957], [-0.45, 2.072, 13.956], [-10.389, 2.04, 13.961], [-5.443, 4.68, 15.168], [-0.446, 4.709, 15.136], [-10.391, 4.657, 15.174], [-9.966, 2.976, 15.381], [-4.984, 3.007, 15.366], [0.006, 3.044, 15.345], [-7.536, 4.785, 15.424], [-2.516, 4.804, 15.34], [-12.495, 4.812, 15.369], [-8.238, 2.855, 15.615], [-3.258, 2.915, 15.57], [-13.214, 2.919, 15.553], [-5.742, 2.327, 16.774], [-0.768, 2.456, 16.792], [-10.765, 2.32, 16.772], [-4.939, 0.432, 16.908], [-0.066, 0.476, 16.897], [-10.06, 0.376, 16.978], [-7.427, 2.093, 16.924], [-2.479, 2.21, 16.936], [-12.494, 2.183, 16.939], [-7.969, 0.487, 17.223], [-2.886, 0.553, 17.064], [-12.946, 0.546, 17.065], [-5.499, 5.501, 19.489], [-2.767, 4.795, 18.746], [-7.936, 9.536, 18.756], [-12.857, 5.327, 18.973], [-10.491, 7.91, 18.796], [-15.414, 8.526, 18.743], [-5.656, 8.2, 18.863], [-3.076, 2.387, 19.225], [-8.138, 6.946, 19.143], [-12.979, 8.063, 19.247], [-10.399, 4.971, 19.495], [-15.402, 6.037, 19.49], [-6.611, 7.149, 21.13], [-4.214, 8.985, 21.042], [-8.993, 5.669, 21.189], [-14.015, 7.03, 21.21], [-11.783, 9.151, 21.18], [-16.768, 5.216, 21.179], [-4.026, 6.416, 21.152], [-16.45, 7.837, 21.132], [-6.788, 4.384, 21.128], [-11.53, 6.585, 20.966], [-9.221, 8.298, 20.987], [-14.309, 4.308, 20.903], [-5.484, 5.549, 23.129], [-2.994, 7.303, 23.129], [-7.973, 9.057, 23.129], [-12.952, 5.549, 23.129], [-10.462, 7.303, 23.129], [-15.441, 9.057, 23.129], [-5.483, 8.18, 23.129], [-2.994, 4.671, 23.129], [-7.973, 6.426, 23.129], [-12.951, 8.18, 23.129], [-10.462, 4.671, 23.129], [-15.441, 6.426, 23.129], [-6.728, 7.303, 25.184], [-4.239, 9.057, 25.184], [-9.218, 5.549, 25.184], [-14.196, 7.303, 25.184], [-11.707, 9.057, 25.184], [-16.686, 5.549, 25.184], [-4.239, 6.426, 25.184], [-16.685, 8.18, 25.184], [-6.728, 4.672, 25.184], [-11.707, 6.426, 25.184], [-9.217, 8.18, 25.184], [-14.196, 4.672, 25.184]]}, "structure_relaxed_by_DFT": {"cell_angstrom": [[0.0, 5.263, 0.0], [-14.936, 0.0, 0.0], [0.0, 0.0, 30.685]], "elements": ["N", "N", "N", "Si", "Si", "Si", "Mg", "Mg", "Mg", "N", "N", "N", "N", "N", "N", "Mg", "Mg", "Mg", "Si", "Si", "Si", "N", "N", "N", "N", "N", "N", "Si", "Si", "Si", "Mg", "Mg", "Mg", "N", "N", "N", "N", "N", "N", "Mg", "Mg", "Mg", "Si", "Si", "Si", "N", "N", "N", "N", "N", "N", "Si", "Si", "Si", "Mg", "Mg", "Mg", "N", "N", "N", "N", "N", "N", "Mg", "Mg", "Mg", "Si", "Si", "Si", "N", "N", "N", "N", "N", "N", "Si", "Si", "Si", "Mg", "Mg", "Mg", "N", "N", "N", "N", "N", "N", "Mg", "Mg", "Mg", "Si", "Si", "Si", "N", "N", "N", "Zn", "Zn", "Zn", "Zn", "Zn", "Zn", "Cu", "Cu", "Cu", "Cu", "Cu", "Cu", "Zn", "Zn", "Zn", "Zn", "Zn", "Zn", "Cu", "Cu", "Cu", "Cu", "Cu", "Cu", "Zn", "Zn", "Zn", "Zn", "Zn", "Zn", "Cu", "Cu", "Cu", "Cu", "Cu", "Cu", "Zn", "Zn", "Zn", "Zn", "Zn", "Zn", "Cu", "Cu", "Cu", "Cu", "Cu", "Cu"], "positions_angstrom": [[-7.94, 3.154, 5.5], [-2.961, 3.154, 5.5], [-12.918, 3.154, 5.5], [-7.386, 4.611, 5.992], [-2.408, 4.611, 5.992], [-12.365, 4.611, 5.992], [-4.986, 3.083, 5.652], [-0.007, 3.083, 5.652], [-9.965, 3.083, 5.652], [-5.761, 4.98, 5.897], [-0.783, 4.98, 5.897], [-10.74, 4.98, 5.897], [-8.246, 0.272, 7.119], [-3.268, 0.272, 7.119], [-13.225, 0.272, 7.119], [-7.518, 2.146, 7.232], [-2.54, 2.146, 7.232], [-12.497, 2.146, 7.232], [-9.979, 0.374, 7.292], [-5.001, 0.374, 7.292], [-0.022, 0.374, 7.292], [-5.424, 2.058, 7.475], [-0.446, 2.058, 7.475], [-10.403, 2.058, 7.475], [-5.425, 4.689, 8.716], [-0.446, 4.689, 8.716], [-10.403, 4.689, 8.716], [-9.954, 2.996, 8.892], [-4.976, 2.996, 8.892], [-14.933, 2.996, 8.892], [-7.534, 4.809, 8.953], [-2.556, 4.809, 8.953], [-12.513, 4.809, 8.953], [-8.224, 2.875, 9.087], [-3.245, 2.875, 9.087], [-13.203, 2.875, 9.087], [-5.738, 2.374, 10.322], [-0.759, 2.374, 10.322], [-10.716, 2.374, 10.322], [-5.038, 0.445, 10.502], [-0.06, 0.445, 10.502], [-10.017, 0.445, 10.502], [-7.467, 2.261, 10.52], [-2.489, 2.261, 10.52], [-12.446, 2.261, 10.52], [-7.914, 0.573, 10.713], [-2.935, 0.573, 10.713], [-12.893, 0.573, 10.713], [-7.913, 3.201, 11.937], [-2.934, 3.206, 11.936], [-12.891, 3.206, 11.935], [-7.468, 4.891, 12.129], [-2.491, 4.898, 12.125], [-12.444, 4.896, 12.124], [-5.042, 3.074, 12.14], [-0.065, 3.083, 12.139], [-10.021, 3.067, 12.14], [-5.74, 5.009, 12.319], [-0.762, 5.021, 12.316], [-10.712, 5.002, 12.32], [-8.222, 0.241, 13.564], [-3.258, 0.261, 13.546], [-13.203, 0.271, 13.539], [-7.533, 2.179, 13.728], [-2.559, 2.192, 13.735], [-12.503, 2.193, 13.734], [-9.951, 0.351, 13.747], [-4.985, 0.367, 13.745], [-14.929, 0.39, 13.731], [-5.426, 2.057, 13.952], [-0.451, 2.074, 13.952], [-10.396, 2.04, 13.948], [-5.455, 4.683, 15.15], [-0.45, 4.713, 15.128], [-10.4, 4.658, 15.148], [-9.967, 2.979, 15.364], [-4.984, 3.013, 15.36], [0.009, 3.046, 15.345], [-7.542, 4.788, 15.402], [-2.515, 4.812, 15.334], [-12.496, 4.813, 15.353], [-8.239, 2.868, 15.576], [-3.261, 2.934, 15.558], [-13.211, 2.928, 15.542], [-5.75, 2.343, 16.77], [-0.763, 2.466, 16.792], [-10.75, 2.334, 16.764], [-4.965, 0.428, 16.897], [-0.052, 0.48, 16.892], [-10.085, 0.375, 16.957], [-7.447, 2.113, 16.901], [-2.486, 2.227, 16.935], [-12.491, 2.208, 16.949], [-7.982, 0.496, 17.174], [-2.916, 0.571, 17.029], [-12.928, 0.557, 17.033], [-5.536, 5.522, 19.451], [-2.807, 4.873, 18.738], [-7.978, 9.517, 18.735], [-12.894, 5.343, 18.943], [-10.445, 7.93, 18.764], [-15.432, 8.566, 18.752], [-5.629, 8.224, 18.837], [-3.054, 2.433, 19.191], [-8.121, 6.877, 19.107], [-12.972, 8.088, 19.19], [-10.408, 5.014, 19.441], [-15.425, 6.064, 19.445], [-6.596, 7.187, 21.065], [-4.255, 9.02, 20.986], [-9.036, 5.705, 21.142], [-14.01, 7.053, 21.134], [-11.78, 9.176, 21.114], [-16.763, 5.18, 21.108], [-4.021, 6.443, 21.073], [-16.438, 7.812, 21.087], [-6.829, 4.426, 21.079], [-11.526, 6.617, 20.894], [-9.222, 8.334, 20.95], [-14.295, 4.355, 20.887], [-5.472, 5.542, 23.048], [-2.982, 7.296, 23.048], [-7.961, 9.051, 23.048], [-12.94, 5.542, 23.048], [-10.451, 7.296, 23.048], [-15.429, 9.051, 23.048], [-5.472, 8.174, 23.048], [-2.982, 4.665, 23.048], [-7.961, 6.419, 23.048], [-12.94, 8.174, 23.048], [-10.45, 4.665, 23.048], [-15.429, 6.419, 23.048], [-6.716, 7.296, 25.103], [-4.227, 9.051, 25.103], [-9.206, 5.542, 25.103], [-14.184, 7.296, 25.103], [-11.695, 9.051, 25.103], [-16.674, 5.542, 25.103], [-4.227, 6.419, 25.103], [-16.674, 8.174, 25.103], [-6.716, 4.665, 25.103], [-11.695, 6.419, 25.103], [-9.206, 8.174, 25.103], [-14.184, 4.665, 25.103]]}, "notes_on_the_results": {"warnings": ["The first layer's atoms have moved sideways against one another by 1.0 Å in rms, so that layer has turned or rearranged under the rest of the film, and the results are for that structure. In PET-MAD this placing takes 1.15 J/m² to part, against a median of 1.08 for all 16."]}, "run_times": ["search of a film's placings with PET-MAD (144 atoms): 174 s on 16 vCPUs (AMD EPYC).", "r²SCAN+rVV10 relaxation of a slab, 5 runs (48 to 144 atoms): 69 to 652 s each on 16 vCPUs (Intel Xeon).", "r²SCAN+rVV10 levels of a slab (144 atoms): 82 s on 16 vCPUs (AMD EPYC)."]}